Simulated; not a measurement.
{"formula": "Ba2Zn6Si3", "space_group": "P-62m", "property": "plasma frequency and Fermi velocity", "method": {"name": "r²SCAN", "program": "The DFT code and BoltzTraP2 26.3.1", "known_error": "In our tests on 28 metals, its plasma frequencies missed the measured ones by 13% in the median and were mostly too high, most of all in the magnets Fe and FeSn, at 1.7 and 2.6 times the measured."}, "notes": ["BoltzTraP2 interpolated the bands from 96 irreducible k-points. The sums over the Fermi surface are at 300 K, without spin–orbit coupling. The plasma frequency is Drude's, unscreened. All electrons are taken to have one mean free path λ, which isn't calculated. Correlations that make electrons heavier are left out."], "structure": {"cell": {"a": 7.846, "c": 4.283}, "sites": [["Ba", "2c", "1/3", "2/3", 0], ["Zn", "3f", 0.1844, 0, 0], ["Zn", "3g", 0.7057, 0, 0.5], ["Si", "3g", 0.3468, 0, 0.5]], "relaxed_in": "r²SCAN", "starting_structure": "a calculated one from the Open Quantum Materials Database"}, "values": {"plasma_frequency_eV": 2.74, "rms_fermi_velocity_1e5_m_per_s": 5.05, "resistivity_times_mean_free_path_1e-16_ohm_m2": 34.0, "lowest_plasma_frequency_eV": 1.98, "highest_plasma_frequency_eV": 3.84, "resistivity_times_mean_free_path_along_best_axis_1e-16_ohm_m2": 16.9, "resistivity_times_mean_free_path_along_worst_axis_1e-16_ohm_m2": 69.0}, "ground_state": {"method": "r²SCAN", "program": "dft", "energy_above_hull_meV_per_atom": 49, "magnetic_order": "none"}, "notes_on_the_results": {"notes": ["The plasma frequency is 1.98 eV in the ab plane and 3.84 along c, with a root mean square of 2.74. On their own k-mesh, these sums have 0.23 states per eV and atom at the Fermi level.", "The resistivity times λ is 69.0 × 10⁻¹⁶ Ω m² in the ab plane and 16.9 along c, with a harmonic mean of 34.0."]}, "run_times": {"this_property": ["r²SCAN single point with band energies (11 atoms, 225 k-points, bands at 42 k-points): 17 s on 4 vCPUs (AMD EPYC).", "r²SCAN single point with band energies, 2 runs (11 atoms, 225 k-points): 14 s (bands at 96 k-points) and 19 s (bands at 320 k-points) on 16 vCPUs (AMD EPYC).", "BoltzTraP2, band interpolation and Boltzmann transport, 2 runs (11 atoms, 3 bands): 3 s (42 irreducible k-points) and 3 s (96 irreducible k-points) on 4 vCPUs (AMD EPYC).", "Together these used 10 vCPU-minutes."]}}